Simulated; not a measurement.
{"formula": "SrTaO2N", "space_group": "Cc", "property": "lattice thermal conductivity", "of": {"temperature_K": 600}, "method": {"name": "the phonons' Boltzmann equation with three-phonon, four-phonon and isotope scattering, and wave-like tunnelling between branches, on forces from r²SCAN", "program": "The DFT code, phono3py 4.13 and FourPhonon 1.3, with our own scripts for the force constants", "known_error": "In our test of r²SCAN near 300 K on 7 crystals with such strongly damped phonons, it was typically a factor of 1.4 from the measured value, and mostly too low."}, "notes": ["The crystal is taken as perfectly ordered, and any mixing of its elements on one kind of site, as in a solid solution, would usually lower the conductivity, and greatly if their masses differ widely.", "The conductivity is a mean over directions, for the perfect lattice as it is at 0 K, whether or not that survives to this temperature.", "The force constants were fitted to the forces in 142 randomly displaced supercells, with Born charges found by perturbation theory with r²SCAN.", "The strongest bonds set the cubic forces' share, which says little of a loosely held atom.", "The carriers' medians are weighted by the heat that each mode carries, and that of the free path needn't be the product of the other two. These medians follow whichever modes still carry the heat, so more scattering can raise them.", "Branches are counted from the lowest at each wavevector.", "The phonons' mesh has 810 wavevectors, and a listed mode's share of the heat is that of all its equivalent wavevectors together. The modes nearest Γ also stand for the longer waves that the mesh misses, so their shares, and those of the lowest frequencies, depend on the mesh. The four-phonon rates are sampled at random, so the lifetime and share of a mode that is scattered mostly that way can be far off.", "Tunnelling between branches is in the conductivity, and is left out of the shares of the heat and of the medians.", "An element's sites are numbered in the order in which the structure lists them.", "Wavevectors q are in the reciprocal axes of the conventional cell.", "The values leave out spin–orbit coupling.", "The remaining notes are on the crystal's structure and ground state.", "The gap in r²SCAN is typically 20 to 30% too narrow, by our tests."], "caution": "Some of these results are doubtful; see the notes after them.", "values": {"conductivity_W_per_m_K": 2.7, "conductivity_by_axis_W_per_m_K": {"a": 2.9, "b": 2.3, "c": 3.1}, "principal_conductivities_W_per_m_K": [2.3, 2.8, 3.1], "isotopically_pure_conductivity_W_per_m_K": 2.7, "conductivity_in_100_nm_grains_W_per_m_K": 2.5, "conductivity_by_axis_within_one_100_nm_grain_W_per_m_K": {"a": 2.7, "b": 2.2, "c": 2.9}, "frequency_below_which_heat_is_carried_in_100_nm_grains_cm-1": {"50%": 138, "90%": 609}, "percent_of_heat_by_the_lowest_three_branches_in_100_nm_grains": 39, "lattice_thermal_diffusivity_mm2_per_s": 0.92, "isochoric_heat_capacity_MJ_per_m3_K": 2.94, "heat_carriers": {"median_free_path_nm": 1.6, "median_speed_km_per_s": 2.8, "median_lifetime_ps": 1.1, "percent_of_heat_capacity_that_carries_half_the_heat": 7.0}, "frequency_below_which_heat_is_carried_cm-1": {"50%": 126, "90%": 591}, "percent_of_heat_by_frequency_cm-1": {"0 to 100": 45, "100 to 200": 18, "200 to 300": 11, "300 to 400": 11, "400 to 500": 3, "500 to 600": 2, "600 to 700": 3, "700 to 800": 0, "800 to 900": 4, "over 900": 2}, "percent_of_heat_by_branch": {"1": 11, "2": 21, "3": 13, "4": 1, "5": 1, "6": 2, "7 to 30": 51}, "modes_that_carry_the_most_heat": [{"branch": 3, "at": "q = (0, 0, 1/9)", "equivalent_wavevectors": 2, "frequency_cm-1": 49, "speed_km_per_s": 6.1, "lifetime_ps": 9.2, "percent_of_heat": 2.6}, {"branch": 3, "at": "q = (1/5, 0, −1/9)", "equivalent_wavevectors": 2, "frequency_cm-1": 47, "speed_km_per_s": 6.2, "lifetime_ps": 8.2, "percent_of_heat": 2.3}, {"branch": 2, "at": "q = (0, 1/9, 0)", "equivalent_wavevectors": 2, "frequency_cm-1": 25, "speed_km_per_s": 3.8, "lifetime_ps": 24, "percent_of_heat": 2.2}, {"branch": 3, "at": "q = (1/5, 0, 0)", "equivalent_wavevectors": 2, "frequency_cm-1": 55, "speed_km_per_s": 6.3, "lifetime_ps": 5.4, "percent_of_heat": 1.7}, {"branch": 2, "at": "q = (1/5, 0, 0)", "equivalent_wavevectors": 2, "frequency_cm-1": 29, "speed_km_per_s": 3.4, "lifetime_ps": 15, "percent_of_heat": 1.4}, {"branch": 3, "at": "q = (1/5, 1/9, 0)", "equivalent_wavevectors": 4, "frequency_cm-1": 68, "speed_km_per_s": 6.0, "lifetime_ps": 3.0, "percent_of_heat": 1.4}, {"branch": 2, "at": "q = (0, 1/9, 1/9)", "equivalent_wavevectors": 4, "frequency_cm-1": 36, "speed_km_per_s": 3.4, "lifetime_ps": 8.2, "percent_of_heat": 1.2}, {"branch": 2, "at": "q = (1/5, 1/9, −1/9)", "equivalent_wavevectors": 4, "frequency_cm-1": 36, "speed_km_per_s": 3.4, "lifetime_ps": 8.7, "percent_of_heat": 1.2}], "heat_capacity_weighted_anharmonic_linewidth_percent_of_frequency": 5.6, "cubic_forces_at_classical_thermal_displacements_percent_of_harmonic": 20, "four_phonon_percent_of_heat_carrying_phonons_scattering": 19, "tunnelling_percent_of_conductivity": 28}, "structure": {"cell": {"a": 9.792, "b": 5.763, "c": 5.744, "beta": 125.68}, "sites": [["Sr", "4a", 0, 0.2493, 0], ["Ta", "4a", 0.2479, 0.2666, 0.7511], ["O", "4a", 0.2151, 0.0046, 0.4352], ["O", "4a", 0.4929, 0.1993, 0.971], ["N", "4a", 0.267, 0.4959, 0.0048]], "relaxed_in": "r²SCAN", "starting_structure": "a calculated one from the Open Quantum Materials Database"}, "ground_state": {"method": "r²SCAN", "program": "dft", "energy_above_hull_meV_per_atom": 0, "magnetic_order": "none"}, "notes_on_the_results": {"notes": ["The direction of the lowest principal value lies along b.", "The conductivity would be 19% higher without four-phonon scattering, and 1% lower in the relaxation-time approximation.", "Our own correction for the longest sound waves, which phono3py's mesh samples poorly, gives 7% of the conductivity.", "The grains' walls are taken to scatter every phonon. The conductivity in grains includes 0.77 W/(m K) of tunnelling, which was calculated again with the walls' scattering added to the modes' widths. The values by axis within one grain include tunnelling.", "Tunnelling isn't calculated again for the mean values without four-phonon scattering and with one isotope of each element, but is held at 0.77 W/(m K).", "By the fitted force constants, the lowest optical mode at Γ is 58 cm⁻¹, with 74% of its kinetic energy on O (51% on O2 and 23% on O1) and 19% on N; and the lowest mode of the waves that double the cell, at the zone-boundary point q = (1, 0, 0), is 71 cm⁻¹, with 57% of its kinetic energy on Sr, 27% on O (26% on O1) and 13% on N. A mode can be low because its atoms are heavy, so these shares needn't show which atom is held most loosely.", "At 600 K its phonons are strongly damped. Heat then also shifts their frequencies, which is left out, and can change the value by a third or more.", "A separate calculation of its harmonic spectrum, by frozen waves, found no imaginary mode at its own wavevectors.", "The remaining notes are on the crystal's structure and ground state.", "The crystal's relaxation began in space group P1 with 10 atoms in the primitive cell, and ended within 0.03 Å of the higher symmetry of space group Cc."]}, "run_times": {"this_property": ["Drawing of randomly displaced supercells: 3 s on 4 vCPUs (AMD EPYC).", "r²SCAN single point, 60 runs: from 7 s (50 atoms, 9 k-points) to 18 s (50 atoms, 12 k-points) on 16 vCPUs (AMD EPYC), summing to 9.7 min.", "r²SCAN single point, 86 runs: from 9 s (30 atoms, 12 k-points) to 28 s (40 atoms, 12 k-points) on 4 vCPUs (AMD EPYC), summing to 28 min.", "r²SCAN DFPT permittivity and Born charges with their ground state (10 atoms, 5×5×5 k-mesh, further k-points of its own for the field's response): 61 s on 16 vCPUs (AMD EPYC).", "phono3py and FourPhonon, phonon Boltzmann transport with three-phonon scattering and randomly sampled four-phonon processes, after a fit of force constants to given forces (10 atoms, 810 three-phonon q-points): 5.5 min on 16 vCPUs (AMD EPYC).", "Together these used 6.2 vCPU-hours."]}}